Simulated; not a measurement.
{"formula": "In4Sn4Bi", "space_group": "I4/mmm", "property": "Bader charges", "method": {"name": "r²SCAN, with Bader's analysis of the density", "program": "our DFT code", "known_error": "In our tests on over 100 crystals, our DFT code's and VASP's mean charges of an element differed by 0.01 e in the median, and by about 0.3 e at most, in perchlorates, where our DFT code's match a calculation with all the electrons."}, "notes": ["A Bader charge is not an oxidation state: in a salt it's usually smaller, and in an alloy it also counts how the atoms share the space.", "Our own script averages the atoms' charges, and gives any maximum of the density on a bond between two like atoms of a non-metal or metalloid to those atoms.", "Electrons between the atoms, as in an electride, count as an atom's unless the density has a maximum there.", "The values leave out spin–orbit coupling.", "The remaining notes are on the crystal's structure and ground state.", "r²SCAN puts grey tin, the reference for Sn, about 0.1 eV per atom too far below white tin, the metal (against the real difference in Mehl et al., arXiv:2010.07168). So a metal's formation energy can be about 0.1 eV too high for each Sn atom, as our fit to measured intermetallics also finds, with a wide scatter. That changes its energy above the hull only where elemental Sn is a competing phase."], "values": {"mean_charges_e": {"In": 0.1, "Sn": -0.07, "Bi": -0.15}, "mean_basin_volumes_Å3": {"In": 25.8, "Sn": 28.5, "Bi": 30.9}}, "structure": {"cell": {"a": 9.958, "c": 5.001}, "sites": [["In", "8i", 0.3362, 0, 0], ["Sn", "8h", 0.3314, 0.3314, 0], ["Bi", "2a", 0, 0, 0]], "relaxed_in": "r²SCAN", "starting_structure": "a calculated one from the Alexandria database"}, "ground_state": {"method": "r²SCAN", "program": "our DFT code", "energy_above_hull_meV_per_atom": 147, "magnetic_order": "none"}, "run_times": {"this_property": ["Our DFT code, r²SCAN single point with Bader charges (9 atoms, 360 k-points): 22 s on 4 vCPUs (AMD EPYC)."]}}